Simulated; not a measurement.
{"material": "TiNi₂Ga on BAs(110)", "family": "metallic compounds on III–V and II–VI semiconductors", "design": {"semiconductor": "BAs", "face": "(110)", "contact": "TiNi2Ga"}, "name": "TiNi₂Ga on BAs(110)", "semiconductor": "BAs", "semiconductor_face": "(110)", "contact": "TiNi2Ga", "contact_structure": "relaxed from COD 1522461", "contact_space_group": "Fm-3m", "spin": "none, so any magnetic order is left out", "terminating_element": null, "segregated_element": null, "method": "Periodic cells of alternating semiconductor and contact, each with two interfaces and its own orientation of the contact, which takes the strain. The learned potential PET-MAD chose each cell's endings and arrangement. Our DFT code then relaxed all but the semiconductor's middle in r²SCAN (PAW, 480 eV). A barrier joins r²SCAN's Fermi level to the bulk's HSE06 band edges through the electrostatic potential in that middle, with spin–orbit coupling in the valence edge. It and the interface energy are means of the cell's two interfaces. The interface energy is against the bulk semiconductor and the strained contact, whose strain energy is the learned potential's, at the chemical potentials given, which are in the middle of any range that is left free, and against the pure element for any added atoms. That with no reservoir has each cell at the potentials that favour it least, of those that the two crystals allow. A relaxation has settled once its forces are under 0.12 eV/Å and the next step promises under 0.03 eV, or once they are under 0.35 eV/Å and two steps have gained under 0.03 eV.", "check_against_measurements": {"summary": "This method failed its comparison with measurements on such contacts. Against 47 published barriers of cleanly laid contacts on III–V crystals, nearly all pure metals and two on an antimony-covered face, it was 0.30 eV off (root mean square), and 0.19 eV too low on average. The difference between two contacts on one crystal was 0.22 eV off, which is worse than the 0.17 eV of predicting none, though the difference between two semiconductors under one metal did beat that. These compounds, the ordered alloys and interface energies are unchecked. So these values are this method's, and aren't known to be a real contact's.", "properties": {}}, "notes": ["with one cell, the barrier is that of the arrangement found, and another search could give a different one", "arsenic's chemical potential is against its layers as r²SCAN relaxed them, which lie much further apart than in grey arsenic", "every interface is clean and at 0 K; the search lets the outer 3 to 4 Å of each crystal mix, which for a reactive metal can take up most or all of the contact, as that may be only 11 Å thick", "the search is short and can miss the lowest arrangement, and the barriers have no image lowering or band bending", "the k-mesh is shifted to leave out the zone's centre, so states at a band's very edge aren't sampled; a negative barrier means that the Fermi level lies in the band, and its size is rough", "VASP supplied the band edges' small steps from the k-mesh to the true extrema, and the spin–orbit shift"], "caution": "Some of these results are doubtful; see the notes after them.", "electron_barrier_eV": 1.59, "hole_barrier_eV": 0.17, "hse06_band_gap_eV": 1.76, "interface_energy_J_per_m2": 1.15, "interface_energy_with_no_reservoir_J_per_m2": 1.52, "values_are": "means over the cells", "cells_without_a_result": 0, "barrier_standard_error_eV": 0.14, "barrier_standard_error_is": "from the 0.14 eV by which such a contact's cells usually scatter", "chemical_potentials_against_the_elements_eV": {"B": -0.1, "As": -0.1, "Ti": -0.75, "Ni": -0.37, "Ga": -0.75}, "cells": [{"contact_face": "(110)", "contact_strains_percent": [0.5, 0.5], "area_angstrom2": 48.6, "formula": "As39B35Ga14Ni27Ti15", "electron_barrier_eV": 1.59, "hole_barrier_eV": 0.17, "interface_energy_J_per_m2": 1.15, "rough_electron_barriers_at_the_semiconductors_upper_and_lower_faces_from_the_field_in_its_middle_eV": [1.66, 1.51], "k_mesh": [4, 4, 1], "largest_force_eV_per_angstrom": 0.109, "relaxation_settled": true, "thickest_mixed_layer_angstrom": 0.0, "contact_atoms": 56, "contact_atoms_over_3.6_angstrom_from_the_semiconductors": 40, "structure_from_the_learned_potential": {"lattice_angstrom": [[3.384, 4.786, 0.0], [-6.769, 4.786, 0.0], [3.321, -0.007, 36.277]], "species": ["Ti", "Ni", "Ti", "Ga", "Ni", "Ga", "Ni", "Ni", "Ga", "Ni", "Ga", "Ni", "Ni", "Ti", "Ti", "Ti", "As", "B", "As", "As", "As", "As", "B", "B", "B", "As", "B", "B", "As", "As", "As", "B", "B", "As", "B", "As", "B", "As", "B", "As", "B", "As", "B", "As", "B", "As", "B", "As", "B", "As", "B", "As", "B", "As", "B", "As", "B", "As", "B", "As", "B", "As", "B", "As", "B", "As", "B", "As", "B", "As", "B", "As", "B", "As", "As", "As", "B", "As", "B", "B", "B", "B", "B", "As", "As", "As", "As", "As", "B", "As", "Ni", "Ti", "Ti", "Ga", "Ni", "Ni", "Ni", "Ga", "Ni", "Ni", "Ga", "Ga", "Ti", "Ni", "Ni", "Ti", "Ni", "Ni", "Ni", "Ni", "Ga", "Ga", "Ti", "Ti", "Ni", "Ni", "Ni", "Ni", "Ga", "Ga", "Ti", "Ti", "Ni", "Ni", "Ni", "Ni", "Ga", "Ga", "Ti", "Ti"], "cartesian_positions_angstrom": [[-1.793, 3.663, -14.162], [-0.91, 1.104, -14.241], [-5.072, 6.094, -14.069], [-0.01, 6.078, -14.152], [0.834, 3.743, -14.141], [-3.424, 8.397, -14.055], [-2.467, 6.094, -14.091], [-4.354, 3.565, -13.869], [-0.206, 2.409, -12.362], [-5.925, 4.972, -12.164], [-3.36, 4.952, -12.124], [-0.84, 4.922, -12.178], [-2.636, 2.377, -12.067], [1.617, 4.798, -11.986], [-1.794, 7.209, -11.587], [-4.865, 6.743, -10.762], [-3.397, 8.692, -10.264], [-1.689, 2.405, -10.204], [-0.048, 3.718, -10.158], [-3.464, 3.497, -10.055], [-1.698, 6.03, -8.607], [-1.681, 1.219, -8.49], [0.012, 0.034, -8.412], [-0.006, 4.845, -8.413], [-3.373, 4.799, -8.404], [-5.072, 6.001, -8.383], [-1.696, 7.169, -6.828], [-1.686, 2.406, -6.775], [-3.382, 8.369, -6.77], [0.002, 3.605, -6.763], [-3.38, 3.576, -6.752], [1.696, 2.409, -6.728], [-3.384, 4.784, -5.071], [-1.693, 5.987, -5.1], [0.005, -0.004, -5.077], [-5.076, 5.984, -5.06], [-0.002, 4.791, -5.072], [-1.687, 1.197, -5.084], [-1.692, 7.18, -3.384], [-3.384, 3.59, -3.384], [-5.077, 7.18, -3.384], [-3.384, 8.376, -3.384], [-1.692, 2.393, -3.384], [0.0, 3.59, -3.384], [-3.384, 4.786, -1.692], [-1.692, 5.983, -1.692], [-6.769, 4.786, -1.692], [-5.077, 5.983, -1.692], [0.0, 4.786, -1.692], [-1.692, 1.197, -1.692], [-1.692, 7.18, 0.0], [-3.384, 3.59, 0.0], [1.692, 2.393, 0.0], [-3.384, 8.376, 0.0], [-1.692, 2.393, 0.0], [0.0, 3.59, 0.0], [-3.384, 4.786, 1.692], [-1.692, 5.983, 1.692], [0.0, 0.0, 1.692], [-5.077, 5.983, 1.692], [0.0, 4.786, 1.692], [1.692, 5.983, 1.692], [-1.692, 7.18, 3.384], [-3.384, 3.59, 3.384], [-5.077, 7.18, 3.384], [-3.384, 8.376, 3.384], [-1.692, 2.393, 3.384], [0.0, 3.59, 3.384], [-3.384, 4.776, 5.079], [-1.696, 5.985, 5.092], [-0.001, 0.002, 5.063], [-5.074, 5.981, 5.073], [-0.005, 4.788, 5.065], [-1.695, 1.199, 5.097], [-3.383, 8.382, 6.742], [-0.006, 3.586, 6.74], [1.692, 2.411, 6.75], [-3.389, 3.577, 6.772], [-1.695, 7.17, 6.807], [-1.701, 2.385, 6.819], [-0.016, 0.066, 8.363], [-0.001, 4.798, 8.384], [-3.388, 4.803, 8.409], [-5.068, 5.991, 8.432], [-1.688, 5.991, 8.548], [-1.712, 1.251, 8.602], [-0.062, 3.491, 9.998], [-3.458, 8.487, 10.064], [1.685, 2.39, 10.115], [-3.487, 3.809, 10.191], [-1.66, 6.991, 10.698], [-1.854, 2.442, 11.433], [-5.225, 4.729, 11.893], [-0.21, 5.128, 11.879], [0.736, 2.338, 11.946], [2.39, 4.909, 11.998], [-2.656, 4.906, 12.084], [-3.572, 7.13, 12.197], [-1.018, 3.597, 13.702], [0.83, 6.083, 13.895], [-3.491, 3.624, 13.97], [-0.108, 1.29, 13.974], [-1.747, 6.117, 13.93], [-2.647, 8.534, 14.046], [-4.392, 5.915, 14.083], [1.515, 3.667, 13.966], [-2.623, 4.896, 15.996], [0.751, 2.464, 16.042], [2.415, 4.866, 15.973], [-0.961, 7.235, 16.055], [-3.5, 7.25, 15.997], [-0.123, 4.85, 15.94], [-1.803, 2.487, 15.972], [-5.187, 4.842, 16.096], [-2.695, 8.388, 18.072], [0.725, 6.078, 18.047], [-0.951, 3.668, 18.051], [-4.321, 6.132, 18.074], [-0.132, 1.259, 18.049], [-3.482, 3.679, 18.076], [-1.788, 6.046, 18.082], [1.564, 3.692, 18.054], [0.762, 2.455, 20.047], [-2.627, 4.877, 20.163], [-0.943, 7.238, 20.124], [2.418, 4.865, 20.118], [-0.119, 4.842, 20.17], [-3.487, 7.251, 20.152], [-5.186, 4.833, 20.045], [-1.792, 2.483, 20.142]]}, "structure_relaxed_in_r2scan": {"lattice_angstrom": [[3.384, 4.786, 0.0], [-6.769, 4.786, 0.0], [3.318, -0.026, 36.308]], "species": ["Ti", "Ni", "Ti", "Ga", "Ni", "Ga", "Ni", "Ni", "Ga", "Ni", "Ga", "Ni", "Ni", "Ti", "Ti", "Ti", "As", "B", "As", "As", "As", "As", "B", "B", "B", "As", "B", "B", "As", "As", "As", "B", "B", "As", "B", "As", "B", "As", "B", "As", "B", "As", "B", "As", "B", "As", "B", "As", "B", "As", "B", "As", "B", "As", "B", "As", "B", "As", "B", "As", "B", "As", "B", "As", "B", "As", "B", "As", "B", "As", "B", "As", "B", "As", "As", "As", "B", "As", "B", "B", "B", "B", "B", "As", "As", "As", "As", "As", "B", "As", "Ni", "Ti", "Ti", "Ga", "Ni", "Ni", "Ni", "Ga", "Ni", "Ni", "Ga", "Ga", "Ti", "Ni", "Ni", "Ti", "Ni", "Ni", "Ni", "Ni", "Ga", "Ga", "Ti", "Ti", "Ni", "Ni", "Ni", "Ni", "Ga", "Ga", "Ti", "Ti", "Ni", "Ni", "Ni", "Ni", "Ga", "Ga", "Ti", "Ti"], "cartesian_positions_angstrom": [[-1.795, 3.657, -14.189], [-0.865, 1.031, -14.245], [-5.047, 6.092, -14.092], [0.025, 6.058, -14.162], [0.891, 3.741, -14.153], [-3.377, 8.382, -14.054], [-2.44, 6.082, -14.122], [-4.343, 3.501, -13.796], [-0.192, 2.416, -12.428], [-5.946, 5.022, -12.186], [-3.395, 4.995, -12.13], [-0.884, 4.932, -12.167], [-2.63, 2.431, -12.066], [1.606, 4.862, -12.01], [-1.805, 7.21, -11.595], [-4.89, 6.79, -10.773], [-3.387, 8.723, -10.295], [-1.73, 2.402, -10.179], [-0.1, 3.727, -10.17], [-3.478, 3.512, -10.036], [-1.706, 6.005, -8.545], [-1.692, 1.205, -8.475], [0.006, 0.034, -8.415], [-0.009, 4.828, -8.403], [-3.384, 4.794, -8.387], [-5.073, 5.997, -8.388], [-1.696, 7.163, -6.792], [-1.692, 2.4, -6.765], [-3.381, 8.369, -6.764], [0.002, 3.597, -6.76], [-3.386, 3.571, -6.74], [1.698, 2.412, -6.724], [-3.386, 4.786, -5.064], [-1.695, 5.982, -5.086], [0.004, -0.001, -5.075], [-5.075, 5.984, -5.062], [-0.002, 4.79, -5.07], [-1.688, 1.194, -5.078], [-1.692, 7.18, -3.384], [-3.384, 3.59, -3.384], [-5.077, 7.18, -3.384], [-3.384, 8.376, -3.384], [-1.692, 2.393, -3.384], [0.0, 3.59, -3.384], [-3.384, 4.786, -1.692], [-1.692, 5.983, -1.692], [-6.769, 4.786, -1.692], [-5.077, 5.983, -1.692], [0.0, 4.786, -1.692], [-1.692, 1.197, -1.692], [-1.692, 7.18, 0.0], [-3.384, 3.59, 0.0], [1.692, 2.393, 0.0], [-3.384, 8.376, 0.0], [-1.692, 2.393, 0.0], [0.0, 3.59, 0.0], [-3.384, 4.786, 1.692], [-1.692, 5.983, 1.692], [0.0, 0.0, 1.692], [-5.077, 5.983, 1.692], [0.0, 4.786, 1.692], [1.692, 5.983, 1.692], [-1.692, 7.18, 3.384], [-3.384, 3.59, 3.384], [-5.077, 7.18, 3.384], [-3.384, 8.376, 3.384], [-1.692, 2.393, 3.384], [0.0, 3.59, 3.384], [-3.385, 4.781, 5.075], [-1.695, 5.983, 5.085], [-0.0, 0.004, 5.059], [-5.074, 5.982, 5.068], [-0.004, 4.794, 5.06], [-1.694, 1.197, 5.086], [-3.379, 8.379, 6.735], [-0.006, 3.592, 6.733], [1.688, 2.414, 6.742], [-3.385, 3.58, 6.763], [-1.693, 7.172, 6.793], [-1.696, 2.39, 6.792], [-0.011, 0.054, 8.354], [-0.008, 4.821, 8.386], [-3.389, 4.807, 8.417], [-5.071, 5.989, 8.423], [-1.696, 6.001, 8.528], [-1.707, 1.233, 8.55], [-0.063, 3.5, 9.981], [-3.461, 8.492, 10.066], [1.686, 2.393, 10.108], [-3.491, 3.802, 10.198], [-1.674, 6.986, 10.699], [-1.861, 2.424, 11.43], [-5.227, 4.77, 11.921], [-0.247, 5.138, 11.886], [0.761, 2.451, 11.955], [2.309, 4.863, 11.969], [-2.665, 4.912, 12.099], [-3.549, 7.126, 12.225], [-1.004, 3.539, 13.659], [0.828, 6.069, 13.9], [-3.455, 3.62, 13.971], [-0.099, 1.255, 13.927], [-1.742, 6.099, 13.95], [-2.602, 8.513, 14.076], [-4.391, 5.873, 14.108], [1.535, 3.641, 13.998], [-2.616, 4.859, 16.066], [0.772, 2.418, 16.018], [2.44, 4.864, 15.971], [-0.897, 7.238, 16.022], [-3.48, 7.232, 16.011], [-0.112, 4.835, 15.933], [-1.762, 2.479, 15.96], [-5.19, 4.83, 16.124], [-2.805, 8.428, 18.107], [0.71, 6.09, 18.031], [-1.013, 3.744, 18.057], [-4.308, 6.15, 18.102], [-0.152, 1.288, 18.056], [-3.516, 3.679, 18.093], [-1.805, 6.1, 18.094], [1.533, 3.689, 18.041], [0.765, 2.45, 20.053], [-2.63, 4.866, 20.131], [-0.903, 7.247, 20.173], [2.418, 4.848, 20.112], [-0.114, 4.846, 20.172], [-3.481, 7.236, 20.193], [-5.196, 4.83, 20.06], [-1.765, 2.481, 20.159]]}}], "notes_on_the_results": {"notes": ["in cell 1 the two interfaces together are rich in the semiconductor's anions, as the search could choose among a face's endings and add atoms; a real contact with fewer to draw on could have another barrier", "at hole barriers under 0.23 eV the Fermi level is inside r²SCAN's own valence band, whose holes may hold the barrier up", "the search could add or remove atoms at the chemical potentials given, as if from a reservoir, and the interface energy includes what that gained; had the two crystals been their only source, with pure elements left over, the same cells would give 1.52 J/m², or less if those elements reacted in turn"]}, "run_times": ["structure search with the learned potential PET-MAD (130 atoms): 559 s on 16 vCPUs (AMD EPYC).", "r²SCAN relaxation in our DFT code (130 atoms): 249 s on 16 vCPUs (Intel Xeon).", "r²SCAN single point in our DFT code (130 atoms): 1,009 s on 16 vCPUs (AMD EPYC)."]}